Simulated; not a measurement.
{"formula": "ScPt5Al2", "space_group": "I4/mmm", "property": "optical response and colour of a metal", "method": {"name": "r²SCAN", "program": "dft", "known_error": "In our tests on 21 metals, its reflectance near 633 nm missed the measured one by 4 percentage points in the median, but by 19 to 28 in copper, TiN and AuAl₂, and in an earlier test by 38 in VN."}, "notes": ["The spectrum is that of independent particles, without local fields or spin–orbit coupling. The free electrons' damping isn't calculated, but taken as 0.1 eV. The transitions between bands are smeared by 0.1 eV, and their lifetimes, which would smooth peaks and dips, are left out.", "A reflectance is a flat surface's at normal incidence, and the colour is that of its mirror reflection in daylight. They and ε are means over polarisations. The film is free-standing and has that mean ε, and the sunlight is AM1.5G. The sphere is far smaller than the wavelength, and a value for a range is a mean over photon energy. The dip is the lowest clear local minimum from 390 to 750 nm, and its place is only rough.", "The lowest plasmon is taken as the first energy at which ε₁ rises through zero with an ε₂ under 2, or under 5 if that zero is sharp. The strongest peak of energy loss can lie far higher. Over 8 eV ε₁ often grazes zero, so the plasmon can be many eV wide, and another zero could have counted. Its energy hasn't been tested against measurement."], "structure": {"cell": {"a": 4.025, "c": 14.864}, "sites": [["Sc", "2a", 0, 0, 0], ["Pt", "2b", 0, 0, 0.5], ["Pt", "8g", 0, 0.5, 0.1393], ["Al", "4e", 0, 0, 0.2522]], "relaxed_in": "r²SCAN", "starting_structure": "a calculated one, made by putting other elements into a structure from the Materials Project or the Crystallography Open Database and relaxing it with the learned potential PET-OMat"}, "values": {"unscreened_plasma_energy_of_free_electrons_eV": 4.18, "least_unscreened_plasma_energy_over_polarisations_eV": 3.87, "polarisation_of_plasmon_and_onset": "along c", "lowest_plasmon_eV": 21.53, "interband_onset_eV": null, "reflectance_percent": {"450 nm": 57, "550 nm": 54, "633 nm": 49, "650 nm": 49}, "permittivity_at_633_nm": {"ε1": 8.8, "ε2": 20}, "dip_in_reflectance": {"wavelength_nm": 650, "reflectance_percent": 49}, "interband_ε2": {"0.5 eV": 21, "0.75 eV": 19, "1 eV": 27, "1.25 eV": 28, "1.5 eV": 29, "2 eV": 20, "3 eV": 21, "5 eV": 8.3}, "colour_CIELAB": {"L*": 78, "a*": -2, "b*": -4, "C*": 4}, "sunlight_absorbed_by_an_opaque_piece_percent": 45, "daylight_through_a_10_nm_film_percent": 18, "width_of_hyperbolic_range_eV": 0.0, "absorption_of_a_small_sphere_in_water_um2_per_um3": {"400 to 700 nm": 9.7, "700 to 1350 nm": 4.4}, "mean_interband_ε2_from_800_to_2500_nm": 25}, "ground_state": {"method": "r²SCAN", "program": "dft", "energy_above_hull_meV_per_atom": 0, "magnetic_order": "none"}, "notes_on_the_results": {"notes": ["The DFT code found the electrons' ground state again for the spectrum, with its own PAW datasets, at the structure that an earlier build had relaxed. The spectrum's ε₁ includes, at each photon energy, the part from the empty bands above those that are summed, and from the atoms' cores where their datasets allow that.", "The free electrons' plasma energy is 4.18 eV (3.9 across c and 4.7 along c). The plasmon is given for light polarised along c, where the crystal conducts best. That polarisation's ε₁ first rises through zero at 0.79 eV, but with an ε₂ of 26 that is too damped to count as a plasmon. The lowest zero that is sharp, or has little loss, is the plasmon at 21.53 eV.", "Up to 8 eV, the mean ε₂ of the transitions between bands has local peaks of 29 at 1.4 eV and 26 at 2.4 eV. For light polarised along c, the ε₂ of the transitions between bands is already over 1 at 0.3 eV, the lowest energy that is looked at, so no onset is given. A clear window, in which it stays under 1 just above the plasmon, is looked for only where the plasmon lies under 5 eV.", "At 633 nm, by axis, ε is 12 + 16i across c and 1.6 + 29i along c. Depending on the polarisation, it reflects 45% across c and 59% along c, a contrast of 14 points.", "The absorption of a small sphere of it in water has no strong, clear peak between 0.5 and 5 eV, but rises to 64 μm² per μm³ by 5 eV. The sphere's plasmon needs ε₁ near −3.5 and a small ε₂.", "From 2.30 eV to 3.05 eV, ε₁ is negative for one polarisation and positive for another, and that is the widest of several such stretches. But to count as hyperbolic it has to be larger in size than ε₂ in both, and no such range is 0.05 eV wide. Within that stretch it comes nearest at 2.57 eV, where ε is 7.4 + 23i across c and −9.8 + 29i along c."]}, "run_times": {"this_property": ["r²SCAN single point with independent-particle optics (8 atoms, 512 k-points, 69 empty bands, k·p interpolation between the k-points): 17 s on 16 vCPUs (Intel Xeon)."]}}